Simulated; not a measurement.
{"formula": "YCdInS4", "space_group": "Imma", "property": "vacancy", "of": {"defect": "S vacancy", "site": ["S", "8h", 0, 0.0223, 0.2469], "charge": 0}, "method": {"name": "r²SCAN supercell, relaxed in a fixed cell", "program": "dft", "known_error": "In 25 pure metals the vacancy's energy was 0.3 eV from the measured one on average and up to 1.1 eV off, and five vacancies other than O's in compounds with a gap were 0.2 to 1.1 eV too low; no alloy or metallic compound was checked, and of magnetic compounds only two oxides, whose O vacancies were 0.3 and 0.9 eV too high."}, "notes": ["It is in a supercell of 70 atoms that repeats every 11.1 Å.", "In the compound the chemical potential of S is at most its element's, and wherever it is lower, the vacancy costs less by as much.", "Only the neutral defect was calculated, though in a crystal with a gap a charged one may cost less.", "An element's sites are numbered in the order in which the structure lists them.", "The remaining notes are on the crystal's structure and ground state.", "The gap in r²SCAN is typically 20 to 30% too narrow, by our tests."], "values": {"formation_energy_with_its_atom_put_in_its_element_eV": 3.02, "the_same_with_no_atom_moved_eV": 3.64, "element_as": "orthorhombic S₈ (space group Fddd)", "change_of_net_moment_muB": 0.0}, "structure": {"cell": {"a": 7.812, "b": 7.873, "c": 11.12}, "sites": [["Y", "4a", 0, 0, 0], ["Cd", "4e", 0, 0.25, 0.6239], ["In", "4c", 0.25, 0.25, 0.25], ["S", "8h", 0, 0.0223, 0.2469], ["S", "8i", 0.2385, 0.25, 0.0109]], "relaxed_in": "r²SCAN", "starting_structure": "a calculated one from the Alexandria database"}, "ground_state": {"method": "r²SCAN", "program": "dft", "energy_above_hull_meV_per_atom": 31, "magnetic_order": "none"}, "notes_on_the_results": {"notes": ["Of the sites that DFT relaxed, the cheapest is S1.", "Relaxing moves the nearest atoms: 1 Cd by 0.98 Å outwards; 2 In by between 1.03 Å inwards and 0.38 Å outwards; 1 Y by 0.11 Å outwards. The only distance that shortens by 0.4 Å or more, to under 3.6 Å, is In–Y, from 3.93 to 3.44 Å.", "The crystal's gap in r²SCAN is 1.63 eV, and the vacancy leaves 2.0 electrons in it, about 0.6 eV above the valence band.", "A learned potential (PET-OMat) gave DFT its first guesses. It also pushed the atoms around this vacancy to look for other minima, and the lowest that it reached in that way led DFT to a higher form. From the undistorted crystal, DFT reached the same energy. Also relaxed: S1 from a pushed guess, 0.06 eV higher (its largest move is In's 1.25 Å and its shortest new contact is Cd–In at 3.16 Å); S2, 0.32 eV higher (its largest move is In's 1.16 Å, its shortest new contact is In–Y at 3.49 Å and its highest filled level lies about 0.4 eV above the valence band)."]}, "run_times": {"this_property": ["The learned potential PET-OMat, relaxations of a supercell with a vacancy (69 atoms, 2 defect positions): 50 s on 16 vCPUs (Intel Xeon).", "r²SCAN relaxation in a fixed cell, 7 runs (4 k-points): from 18 s (70 atoms, 5 steps) to 1.7 min (69 atoms, 13 steps) on 16 vCPUs, summing to 5.8 min.", "r²SCAN single point, 16 runs (69 atoms): from 11 s (4 k-points) to 66 s (4 k-points, spin-polarised) on 16 vCPUs, summing to 8.9 min.", "r²SCAN single point, 2 runs (14 atoms): 13 s (20 k-points) and 22 s (80 k-points) on 4 vCPUs (Intel Xeon).", "Together these used 4.2 vCPU-hours.", "Its runs, timed or not, include those on the perfect crystal, but not any shared ones behind its element's energy."]}}